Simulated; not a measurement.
{"material": "amorphous Ge₃₈Te₃₄Se₂₈", "family": "selector and phase-change alloys", "design": {"base": "Ge", "second": "Se", "second_percent": 28, "third": "Te", "third_percent": 34, "fourth": null, "fourth_percent": 0}, "nominal_atomic_percent": {"Ge": 38.0, "Se": 28.0, "Te": 34.0}, "method": "A learned potential (a NEP) cooled 6 melts of about 100 atoms (starting temperature 1200 K) at 0.7 K/ps, under 0.3 GPa, and another, PET-MAD, annealed them. r²SCAN+rVV10 then relaxed each glass's atoms and volume at 0 K. The melts were cooled under a load, which was chosen to bring six trial glasses near their measured densities. So fast a quench leaves more disorder than a real glass has, and the composition may really crystallise or unmix. The cells were relaxed in r²SCAN+rVV10 at one k-point, without spin, first by VASP and then more tightly by our DFT code, which moved a cell's atoms by up to 1.31 Å. The density, the neighbours, the spectrum and HSE06's levels are our DFT code's, of the cells as it left them. The moduli, the formation energy and any dielectric constant are VASP's, of the cells as VASP had left them. A cell counts as relaxed if no force is over 0.15 eV/Å. A learned potential proposes how the ions follow a strain or a field, and directions in which it slides are pinned. That can leave one cell's modulus a fifth too high. The moduli are Voigt's averages, an upper bound. Neighbours are counted within 0.4 Å of the sum of their covalent radii but not across four-membered rings, and their means are over the atoms. The mean bond length averages each kind of bond's median. The formation energy is from the elements' crystals and molecules, whose runs had their own cutoff and k-meshes, with no correction. The electrons' responses are plain r²SCAN's. The spectrum is our DFT code's, of independent electrons on a 2×2×2 mesh, with the empty bands raised by HSE06's shift. Tauc's line is fitted where α is 100,000 to 400,000 per cm. The index is at 1550 nm, from that spectrum alone. The index leaves out the defects' absorption, below the Tauc gap or under 0.25 eV in r²SCAN. From that cut up to the foot of the range of Tauc's fit, or to 0.2 eV above the cut if that is higher, ε₂ is capped by a curve of Tauc's form, (1 − cut/E)², which is scaled to meet the spectrum there, so that ε₂ falls to zero with no step. That shape is a choice. The index's standard error holds the cut and the cap still. A nearly gapless cell's index can be a fifth from the others'. The gap between a cell's HSE06 levels is left out where its gap at Γ in r²SCAN+rVV10 is under 0.25 eV, as such a cell may have a lower state with spin. In plain r²SCAN the mean gap of the cells whose HSE06 gaps are given is 0.58 eV at Γ, but 0.46 eV on the spectrum's mesh, so a gap at Γ can overstate a cell's band gap.", "check_against_measurements": {"summary": "Against measurements on chalcogenide films and glasses, this method's mean error, and its root-mean-square error in a change, were: density 3% low and 4% (32 cases, and 1 with no value); Young's modulus 14% low and 20% (32 cases); index 7% high and 11% (18 cases); dielectric constant κ 4% high and 24% (8 cases, and 2 with no value); Tauc gap 22% low and 29% (27 cases). Over amorphous materials of all sorts, they were 1% high and 2% for 50 bond lengths, and 1% high and 13% for 53 coordination numbers. Between like materials the Tauc gap did no better than predicting no change. There were too few cases to judge dielectric constant κ. No formation energy or thermal conductivity was compared. The check didn't have the cap on the spectrum, or our DFT code's relaxation, spectra and levels, so the errors with those are untested.", "properties": {"density": {"bar": "met", "least_change_taken_as_resolved": "10%"}, "Young's modulus": {"bar": "missed, with an error in a change of 20%, against a bar of 13% and 44% for predicting no change", "least_change_taken_as_resolved": "22%"}, "refractive index": {"bar": "missed, with an error in a change of 11%, against a bar of 3.5% and 22% for predicting no change", "least_change_taken_as_resolved": "13%"}, "mean bond length": {"bar": "missed, with an error in a change of 2.7% among films, against a bar of 2% and 22% for predicting no change", "least_change_taken_as_resolved": "4%"}, "mean coordination number": {"bar": "missed, with an error in a change of 13% (15% among films), against a bar of 10% and 69% for predicting no change", "least_change_taken_as_resolved": "17%"}}, "failed": {"Tauc gap, between like materials": "an error in a change of 29%, against a bar of 9% and 24% for predicting no change"}}, "density_g_per_cm3": {"mean": 5.0, "standard_error": 0.039, "cells": 6}, "youngs_modulus_gpa": null, "refractive_index": {"mean": 3.553, "standard_error": 0.058, "cells": 6}, "static_dielectric_constant": {"mean": 16.883, "standard_error": 1.122, "cells": 3}, "tauc_gap_ev": {"mean": 0.74, "standard_error": 0.037, "cells": 6}, "mean_coordination": {"mean": 2.713, "standard_error": 0.008, "cells": 6}, "mean_bond_length_angstrom": {"mean": 2.531, "standard_error": 0.003, "cells": 6}, "formation_energy_ev_per_atom": {"mean": -0.054, "standard_error": 0.002, "cells": 6}, "reuss_lower_bound_on_youngs_modulus_gpa": null, "neighbours": {"Ge": {"Ge": {"number": 0.342, "median_distance_angstrom": 2.539}, "Se": {"number": 1.579, "median_distance_angstrom": 2.405}, "Te": {"number": 1.689, "median_distance_angstrom": 2.631}}, "Se": {"Ge": {"number": 2.143, "median_distance_angstrom": 2.405}, "Te": {"number": 0.024, "median_distance_angstrom": 2.586}}, "Te": {"Ge": {"number": 1.887, "median_distance_angstrom": 2.631}, "Te": {"number": 0.255, "median_distance_angstrom": 2.776}}}, "spectrum": {"note": "Near and below the gap it includes the defect states that so fast a quench leaves. There one cell's transition can dominate, and so coarse a mesh can exaggerate it.", "photon_energy_ev": [0.2, 0.7, 1.2, 1.7, 2.2, 2.7, 3.2, 3.7], "epsilon_2": [0.0, 1.592, 3.199, 6.445, 8.288, 9.366, 10.222, 10.775]}, "each_cells_hse06_gap_between_levels_at_gamma_ev": [1.06, 1.076, 0.702, null, 0.771, 0.746], "hse06_shift_of_the_spectrum_ev": 0.35, "each_cells_refractive_index": [3.455, 3.332, 3.591, 3.655, 3.73, 3.54], "notes_on_the_results": {"why_null": "Values of youngs_modulus_gpa and reuss_lower_bound_on_youngs_modulus_gpa that aren't known to be sound are left out.", "remarks": ["Cell 4 gave no response to a field. As VASP had left it, its gap in r²SCAN is under 0.25 eV, which is too narrow for a finite field.", "HSE06's highest filled and lowest empty levels at Γ may be a defect's.", "HSE06's shift is how much further apart it puts the six levels on each side of the gap, on average, than r²SCAN does.", "Tauc's line is fitted to the cells' mean r²SCAN spectrum of independent electrons, raised by HSE06's shift, where α is 100,000 to 400,000 cm⁻¹.", "The cells that have a spectrum have a mean density of 5.000 g/cm³.", "These cells' mean spectrum absorbs at the index's wavelength (α is about 20,000 cm⁻¹, before any cap), so that figure is the real part.", "The index depends on the place and the shape of its cut. With a linear ramp from 0.2 eV below the cut to 0.2 eV above it, in place of the cap, it would be 3.580."]}, "run_times": ["melt and quench on a learned NEP in LAMMPS, and an anneal on PET-MAD-S 1.6, 6 runs (100 atoms): 740 to 1,062 s each on 4 vCPUs (AMD EPYC, Intel Xeon).", "r²SCAN+rVV10 relaxation in our DFT code, 6 runs (100 atoms): 150 to 594 s each on 8 vCPUs (Intel Xeon).", "r²SCAN optical spectrum and HSE06 levels in our DFT code, 6 runs (100 atoms): 158 to 211 s each on 16 vCPUs (AMD EPYC, Intel Xeon)."]}